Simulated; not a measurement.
{"conductor": "NiSi2 (fluorite)", "boundary": "Σ75 (7-51)[11-2] symmetric tilt boundary", "disorientation_deg": 23.1, "series": ["The resistance of grain boundaries in NiSi2 (fluorite): symmetric tilt about [11-2]", "The resistance of the Σ75 (7-51)[11-2] symmetric tilt boundary in cubic conductors"], "method": "Landauer transmission at zero bias between two semi-infinite perfect crystals, from plane-wave PAW DFT in our DFT code, in r²SCAN, PBEsol and LAK (the meta-GGA of Lebeda, Aschebrock and Kümmel), all on one structure. The junction's potential comes from a slab of 521 atoms, with about 15 Å or more of each crystal, k-points that span 57 Å or more, Fermi–Dirac occupations at 300 K and no search for lower electronic states. Each crystal's potential comes from a bulk run of its own. The plane waves fade out smoothly around 480 eV in r²SCAN, 360 eV in PBEsol and 570 eV in LAK. The conductance per area, G, is averaged over the electrons' energies at 300 K, with the atoms at rest, and is summed over 385 inequivalent k-points in r²SCAN, which the program refined. With G₁ and G₂ the perfect crystals' ballistic conductances, the specific resistance is 1/G − (1/G₁ + 1/G₂)/2, a formula that takes the arriving electrons' directions to be randomised. 1 fΩ m² is 10⁻¹⁵ Ω m². In r²SCAN, PBEsol and LAK we left out the program's second self-consistent run, at 300 K and on refined k-points.", "structure_found_by": "The clean boundary is flat, ordered and at 0 K. 1,040 trials on interatomic potentials, ranked by the learned potential PET-MAD, proposed its forms, at the crystal's own composition. r²SCAN relaxed the best in a periodic bicrystal, whose boundaries are about 12 Å apart, and this is the lowest that ended soundly, or the simplest that ties with it. It was then set between two perfect crystals at r²SCAN's lattice, which were held at the offset of that bicrystal's grains, and r²SCAN relaxed the 24 Å between them again, in a slab with about 7 Å or more of each.", "tests": "On 15 ordered grain boundaries in 11 conductors, 25 Å of each crystal in the slab changed the resistance by at most 0.5%. Relaxing a region about 10 Å thicker around each of those boundaries changed its resistance by at most 2%. As a second code, SIESTA with TBtrans repeated 200 of our smaller ordered boundaries in PBEsol, on the same structures and by the same formula. Of those, 95 had a guest, and 183 were drawn at random. It gave no result on 2 more. Our DFT code's whole resistance differed from SIESTA's by a median 1.3%, and by at most 20%.", "lab_check": "We found no usable measurement of the resistance of a boundary or fault in such a compound. On elemental metals' clean boundaries this method missed its lab check, as in earlier studies, since real polycrystals resisted up to several times as much.", "doubts": ["Some of these results are doubtful; see the notes after them."], "results": {"r²SCAN": {"specific_resistance_fOhm_m2": 3.33, "conductance_per_fOhm_m2": 0.1933, "perfect_crystal's_ballistic_conductance_per_fOhm_m2": 0.543, "percent_of_channels_reflected": 64.4, "program's_estimate_of_the_k_sum's_error_in_the_conductance_percent": 0.8}, "PBEsol": {"specific_resistance_fOhm_m2": 2.8, "conductance_per_fOhm_m2": 0.221, "perfect_crystal's_ballistic_conductance_per_fOhm_m2": 0.58, "percent_of_channels_reflected": 61.9, "program's_estimate_of_the_k_sum's_error_in_the_conductance_percent": 0.8}, "LAK": {"specific_resistance_fOhm_m2": 3.69, "conductance_per_fOhm_m2": 0.1787, "perfect_crystal's_ballistic_conductance_per_fOhm_m2": 0.524, "percent_of_channels_reflected": 65.9, "program's_estimate_of_the_k_sum's_error_in_the_conductance_percent": 0.8}}, "range_across_methods_as_percent_of_their_mean": 27.1, "resistivity_that_one_such_boundary_across_a_line_every_10_nm_would_add_uOhm_cm": {"r²SCAN": 33.3, "PBEsol": 28.0, "LAK": 36.9}, "copper_calculated_likewise": {"boundary": "Σ5 (210)[001] symmetric tilt boundary", "specific_resistance_fOhm_m2": {"r²SCAN": 0.142, "PBEsol": 0.14, "LAK": 0.146}, "this_boundary's_over_that": {"r²SCAN": 23, "PBEsol": 20, "LAK": 25}}, "the_boundary": {"about": "In r²SCAN, for the clean boundary in the periodic bicrystal. A bond joins unlike atoms within 2.92 Å. An atom is disturbed if its neighbours lie, as a root mean square, over a tenth of the shortest bond from their places in either grain. The grains are distorted even in their middles, so the bicrystal's two boundaries interact. ", "lattice_constants_A": [5.386, 5.386, 5.386], "energy_J_m2": 0.94, "excess_volume_A3_per_A2": 0.3, "repeat's_area_A2": 125.6, "the_boundary's_plane_is": "no mirror or glide plane", "disturbed_atoms_per_nm2": 54.1, "net_bonds_missing_per_nm2": 11.1, "shortest_distances_A": {"bicrystal": {"Ni–Ni": 2.53, "Ni–Si": 2.19, "Si–Si": 2.29}, "bulk": {"Ni–Ni": 3.81, "Ni–Si": 2.33, "Si–Si": 2.69}}}, "its_electrons": {"method": "r²SCAN", "percent_reflected_at_0.15_eV_below_the_Fermi_level_at_it_and_0.15_eV_above": [63, 64, 64]}, "structure": {"repeat_in_the_plane_A": [[13.1932, 0.0, 0.0], [-3.2983, 9.5214, 0.0]], "lower_crystal": {"fills_the_heights_below_A": 0.183, "vectors_A": [[-6.5966, 0.0, 0.0], [-3.2983, -9.5214, 0.0], [2.1989, 3.0468, 0.6219]], "atoms_A": [["Ni", 3.305, 4.863, 5.859], ["Si", 3.305, 7.148, 6.325], ["Si", 3.305, 11.719, 7.258]]}, "atoms_between_A": [["Ni", 0.001, 6.008, 0.267], ["Ni", 6.598, 6.007, 0.262], ["Si", 8.793, 6.768, 0.406], ["Si", 2.197, 6.765, 0.406], ["Si", -0.004, 8.292, 0.732], ["Si", 6.596, 8.29, 0.726], ["Ni", 2.198, 9.05, 0.878], ["Ni", 8.795, 9.051, 0.883], ["Si", 1.102, 0.288, 1.038], ["Si", 7.696, 0.287, 1.031], ["Si", 5.487, 1.811, 1.364], ["Si", 12.085, 1.813, 1.368], ["Ni", 7.695, 2.566, 1.512], ["Ni", 1.097, 2.57, 1.52], ["Si", 3.302, 3.324, 1.669], ["Si", 9.901, 3.325, 1.671], ["Si", 7.695, 4.855, 1.956], ["Si", 1.095, 4.859, 1.966], ["Ni", 9.888, 5.621, 2.107], ["Ni", 3.294, 5.617, 2.108], ["Si", 5.491, 6.38, 2.268], ["Si", -1.108, 6.383, 2.275], ["Si", 9.887, 7.905, 2.592], ["Si", 3.288, 7.902, 2.585], ["Ni", -1.109, 8.664, 2.759], ["Ni", 5.485, 8.66, 2.74], ["Si", 7.687, 9.424, 2.903], ["Si", 1.092, 9.424, 2.897], ["Si", 2.183, 1.425, 3.246], ["Si", 8.783, 1.418, 3.232], ["Ni", 4.39, 2.178, 3.407], ["Ni", 10.986, 2.178, 3.412], ["Si", -0.005, 2.945, 3.549], ["Si", 6.594, 2.938, 3.537], ["Si", 4.394, 4.471, 3.811], ["Si", 10.991, 4.475, 3.812], ["Ni", 6.591, 5.232, 3.958], ["Ni", -0.012, 5.245, 3.975], ["Si", 2.183, 5.997, 4.118], ["Si", 8.784, 5.999, 4.122], ["Si", 6.589, 7.514, 4.443], ["Si", -0.018, 7.525, 4.469], ["Ni", 8.777, 8.276, 4.606], ["Ni", 2.187, 8.275, 4.601], ["Si", 4.388, 9.038, 4.761], ["Si", -2.224, 9.047, 4.775], ["Si", 12.073, 1.027, 5.131], ["Si", 5.474, 1.026, 5.12], ["Ni", 1.079, 1.803, 5.292], ["Ni", 7.681, 1.791, 5.275], ["Si", 9.887, 2.548, 5.435], ["Si", 3.289, 2.553, 5.43], ["Si", 1.092, 4.1, 5.675], ["Si", 7.696, 4.092, 5.658], ["Ni", 3.286, 4.859, 5.804], ["Ni", 9.887, 4.857, 5.805], ["Si", -1.121, 5.628, 5.985], ["Si", 5.473, 5.619, 5.959], ["Si", 3.291, 7.133, 6.301], ["Si", 9.865, 7.138, 6.327], ["Ni", 5.497, 7.887, 6.451], ["Ni", -1.148, 7.905, 6.484], ["Si", 1.056, 8.655, 6.612], ["Si", 7.691, 8.642, 6.649], ["Si", 8.77, 0.634, 7.0], ["Si", 2.15, 0.65, 7.023], ["Ni", 4.366, 1.394, 7.174], ["Ni", 10.977, 1.384, 7.188], ["Si", 6.566, 2.165, 7.285], ["Si", -0.019, 2.171, 7.327], ["Si", 4.396, 3.71, 7.51], ["Si", 10.997, 3.7, 7.499], ["Ni", 6.574, 4.492, 7.615], ["Ni", -0.022, 4.487, 7.65], ["Si", 2.176, 5.227, 7.818], ["Si", 8.761, 5.244, 7.812], ["Si", -0.027, 6.774, 8.192], ["Si", 6.551, 6.755, 8.207], ["Ni", 2.15, 7.5, 8.259], ["Ni", 8.784, 7.498, 8.35], ["Si", 4.327, 8.289, 8.441], ["Si", -2.199, 8.285, 8.556], ["Si", 5.441, 0.233, 8.91], ["Si", 12.054, 0.242, 8.947], ["Ni", 7.651, 1.013, 9.022], ["Ni", 1.046, 1.032, 9.091], ["Si", 3.251, 1.703, 9.22], ["Si", 9.856, 1.738, 9.22], ["Si", 7.69, 3.317, 9.269], ["Si", 1.08, 3.351, 9.384], ["Ni", 3.278, 4.049, 9.445], ["Ni", 9.875, 4.073, 9.428], ["Si", -1.152, 4.901, 9.639], ["Si", 5.465, 4.877, 9.671], ["Si", 3.194, 6.392, 10.071], ["Si", 10.005, 6.395, 10.055], ["Ni", 5.331, 7.205, 10.125], ["Ni", -1.031, 7.138, 10.216], ["Si", 7.502, 7.955, 10.304], ["Si", 1.142, 7.831, 10.382], ["Si", 5.388, 9.423, 10.924], ["Si", -1.253, 9.347, 10.974], ["Ni", 4.338, 0.503, 11.019], ["Ni", 10.97, 0.662, 11.013], ["Si", 6.541, 1.239, 11.131], ["Si", 4.35, 2.843, 11.14], ["Si", -0.023, 1.468, 11.139], ["Ni", 6.53, 3.503, 11.159], ["Si", 11.014, 3.015, 11.17], ["Ni", -0.03, 3.885, 11.309], ["Si", 8.642, 4.409, 11.328], ["Si", 2.162, 4.677, 11.442], ["Si", 8.453, 6.635, 11.915], ["Ni", 10.435, 7.8, 12.029], ["Si", 0.353, 6.261, 12.142], ["Si", 5.247, 6.604, 12.253], ["Si", 5.308, 4.379, 12.852], ["Ni", 3.216, 3.469, 12.99], ["Si", 7.656, 2.803, 12.997], ["Si", 3.248, 1.198, 13.013], ["Ni", 9.836, 3.465, 13.004], ["Si", 1.05, 2.817, 13.042], ["Si", 9.862, 1.181, 13.035], ["Ni", 1.049, 0.545, 13.039], ["Ni", 7.605, 0.482, 13.105], ["Si", 2.019, 9.214, 13.13], ["Si", -1.299, 4.558, 13.128], ["Si", 8.77, 9.288, 13.159], ["Si", -1.771, 6.866, 13.748], ["Si", 4.068, 7.791, 13.811], ["Ni", 1.903, 6.98, 13.876], ["Ni", 8.914, 7.062, 14.02], ["Si", 6.738, 6.261, 14.097], ["Si", 2.018, 4.725, 14.51], ["Si", 8.807, 4.748, 14.53], ["Ni", 6.589, 3.954, 14.711], ["Ni", -0.042, 3.691, 14.821], ["Si", 4.379, 3.16, 14.859], ["Si", 10.973, 3.049, 14.899], ["Si", 6.548, 1.592, 14.924], ["Si", -0.039, 1.419, 14.923], ["Ni", 4.371, 0.842, 15.086], ["Ni", 10.917, 0.747, 15.125], ["Si", 8.706, 0.041, 15.168], ["Si", 2.126, 0.021, 15.153], ["Si", 1.013, 8.074, 15.623], ["Si", 7.675, 8.053, 15.646], ["Ni", 5.415, 7.312, 15.774], ["Si", 3.159, 6.557, 15.838], ["Ni", -1.119, 7.342, 15.886], ["Si", 9.918, 6.576, 16.0], ["Si", -1.092, 5.049, 16.307], ["Si", 5.429, 5.065, 16.332], ["Ni", 3.255, 4.302, 16.518], ["Ni", 9.873, 4.289, 16.552], ["Si", 7.694, 3.519, 16.639], ["Si", 1.105, 3.492, 16.698], ["Si", 3.243, 1.948, 16.817], ["Si", 9.856, 1.956, 16.855], ["Ni", 7.658, 1.199, 16.948], ["Ni", 1.063, 1.168, 17.007], ["Si", 5.449, 0.425, 17.112], ["Si", 12.054, 0.412, 17.149], ["Si", 4.376, 8.456, 17.494], ["Si", -2.238, 8.437, 17.529], ["Ni", 2.203, 7.685, 17.66], ["Ni", 8.732, 7.673, 17.711], ["Si", 6.538, 6.939, 17.795], ["Si", -0.002, 6.934, 17.825], ["Si", 2.161, 5.424, 18.182], ["Si", 8.758, 5.413, 18.195], ["Ni", 6.564, 4.662, 18.336], ["Ni", -0.015, 4.66, 18.381], ["Si", 4.375, 3.893, 18.473], ["Si", 10.999, 3.9, 18.49], ["Si", 6.564, 2.35, 18.689], ["Si", -0.018, 2.348, 18.721], ["Ni", 4.362, 1.584, 18.842], ["Ni", 10.97, 1.59, 18.865], ["Si", 8.761, 0.82, 19.001], ["Si", 2.169, 0.806, 19.028], ["Si", 1.076, 8.825, 19.353], ["Si", 7.667, 8.84, 19.387], ["Ni", -1.118, 8.057, 19.555], ["Ni", 5.477, 8.075, 19.535], ["Si", 3.284, 7.31, 19.677], ["Si", 9.874, 7.308, 19.695], ["Si", -1.122, 5.79, 20.041], ["Si", 5.468, 5.796, 20.022], ["Ni", 9.879, 5.032, 20.199], ["Ni", 3.28, 5.029, 20.19], ["Si", 1.091, 4.264, 20.351], ["Si", 7.68, 4.272, 20.324], ["Si", 9.878, 2.737, 20.595], ["Si", 3.282, 2.73, 20.59], ["Ni", 7.671, 1.972, 20.709], ["Ni", 1.08, 1.966, 20.739], ["Si", 12.069, 1.211, 20.904], ["Si", 5.467, 1.212, 20.89], ["Si", 4.372, 9.218, 21.233], ["Si", -2.211, 9.214, 21.247], ["Ni", 2.175, 8.452, 21.379], ["Ni", 8.783, 8.456, 21.398], ["Si", 6.583, 7.698, 21.548], ["Si", -0.016, 7.69, 21.567], ["Si", 2.18, 6.174, 21.879], ["Si", 8.775, 6.177, 21.883], ["Ni", -0.013, 5.408, 22.051], ["Ni", 6.58, 5.413, 22.03], ["Si", 4.386, 4.648, 22.191], ["Si", 10.984, 4.649, 22.196], ["Si", -0.01, 3.116, 22.47], ["Si", 6.584, 3.117, 22.458], ["Ni", 10.979, 2.358, 22.622], ["Ni", 4.383, 2.355, 22.619], ["Si", 2.181, 1.597, 22.776], ["Si", 8.772, 1.602, 22.76], ["Si", 10.984, 0.08, 23.106], ["Si", 4.389, 0.076, 23.102], ["Ni", 5.483, 8.841, 23.254], ["Ni", -1.113, 8.839, 23.27], ["Si", 9.881, 8.085, 23.418], ["Si", 3.281, 8.087, 23.409], ["Si", 5.486, 6.558, 23.734], ["Si", -1.112, 6.557, 23.74], ["Ni", 3.288, 5.802, 23.89], ["Ni", 9.883, 5.801, 23.891], ["Si", 7.683, 5.036, 24.044], ["Si", 1.093, 5.033, 24.054], ["Si", 3.291, 3.508, 24.343], ["Si", 9.885, 3.508, 24.345], ["Ni", 1.091, 2.747, 24.486], ["Ni", 7.686, 2.748, 24.478]], "upper_crystal": {"fills_the_heights_above_A": 24.581, "vectors_A": [[6.5966, 0.0, 0.0], [3.2983, 9.5214, 0.0], [-2.1989, -3.0468, 0.6219]], "atoms_A": [["Ni", 6.59, 4.658, 18.284], ["Si", 6.59, 2.373, 18.75], ["Si", 6.59, -2.197, 19.683]]}}, "notes_on_the_results": {"doubts": ["Few or none of the search's random starts led straight to this form, so a lower one may well exist.", "The bicrystal in which it was searched was distorted even in its grains' middles, so thicker grains may have another form.", "In the transmission's longer slab r²SCAN leaves a force of 0.12 eV/Å on a relaxed atom."]}, "run_times": ["r²SCAN relaxation between two leads, in our DFT code (369 atoms): 469 s on 32 vCPUs (AMD EPYC).", "r²SCAN transmission in our DFT code (521 atoms): 1,046 s on one H100.", "PBEsol transmission in our DFT code (521 atoms): 740 s on one H100.", "LAK transmission in our DFT code (521 atoms): 4,352 s on one H100."]}